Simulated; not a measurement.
{"formula": "Ba2Zn(BO3)2", "space_group": "R-3m", "property": "relaxed structure and formation energy", "method": {"name": "r²SCAN", "program": "dft", "known_error": "On oxides and halides in our tests, it missed measured formation enthalpies by 0.07 eV per atom and volumes by 1% on average. Its competing phases and elements may have used any of our builds. Put on one zero, their energies agreed within 0.13 meV per atom in nine of ten, but about one magnetic run in fifty ended in another state."}, "notes": ["A learned potential took the relaxation's first steps, and DFT finished it. No distortion of lower symmetry was looked for, except any that an order of spins or orbitals brings, so the crystal may be unstable against one.", "The hull is built from a list of measured and predicted phases of these elements, in the same method. Most of those were relaxed by a learned potential and then loosely by DFT, which in a few left the potential's cell as it was.", "The formation energy is relative to bcc Ba, hcp Zn, α-rhombohedral B and O₂ molecules.", "The gap in r²SCAN is typically 20 to 30% too narrow, by our tests."], "caution": "Some of these results are doubtful; see the notes after them.", "structure": {"cell": {"a": 5.361, "c": 16.569}, "sites": [["Ba", "6c", 0, 0, 0.2239], ["Zn", "3a", 0, 0, 0], ["B", "6c", 0, 0, 0.4107], ["O", "18h", 0.1493, 0.8507, 0.5893]], "relaxed_in": "r²SCAN", "before_relaxation": {"source": "a calculated one from the Open Quantum Materials Database", "space_group": "R-3m", "cell": {"a": 5.373, "c": 16.406}, "sites": [["Ba", "6c", 0, 0, 0.2236], ["Zn", "3a", 0, 0, 0], ["B", "6c", 0, 0, 0.4114], ["O", "18h", 0.1495, 0.8505, 0.5885]]}}, "values": {"formation_energy_eV_per_atom": -2.722, "energy_above_hull_meV_per_atom": 22, "cohesive_energy_eV_per_atom": 5.9, "band_gap_eV": 4.5, "gap_is_direct": true, "least_direct_gap_eV": 4.5, "density_g_per_cm3": 5.53, "volume_Å3_per_atom": 12.5, "magnetic_order": "none", "dimensions_of_bonding": 3, "is_polar": false, "nearest_neighbours_Å": {"B–O": 1.39, "Zn–O": 2.14, "Ba–O": 2.74}, "neighbours": {"Ba": "12 O (6 at 2.74, 3 at 2.97 and 3 at 3.39 Å) [distorted BaO₁₂ cuboctahedron]", "Zn": "6 O at 2.14 Å [ZnO₆ octahedron]", "B": "3 O at 1.39 Å", "O": "1 B at 1.39 Å, 1 Zn at 2.14 Å (B–O–Zn 143°) and 4 Ba (2 at 2.74, 1 at 2.97 and 1 at 3.39 Å)"}, "shortest_distances_of_other_pairs_Å": {"Ba–B": 3.09, "Ba–Zn": 3.59, "Ba–Ba": 3.63}, "lowest_mixture_of_other_formulas": [{"formula": "Ba3(BO3)2", "space_group": "C2/c", "share_of_atoms": 0.5, "formation_energy_eV_per_atom": -3.026, "structure_is_from": "our own calculations"}, {"formula": "BaB2O4", "space_group": "P2_1/c", "share_of_atoms": 0.318, "formation_energy_eV_per_atom": -2.903, "structure_is_from": "our own calculations"}, {"formula": "ZnO", "space_group": "P6_3mc", "share_of_atoms": 0.182, "formation_energy_eV_per_atom": -1.636, "structure_is_from": "the Materials Project"}], "energy_above_that_mixture_meV_per_atom": 12}, "measured": ["Measured on Ba2ZnB2O6 (Pca21): volume 15.12 Å³/atom (diffraction)."], "notes_on_the_results": {"notes": ["In a separate calculation of its elastic constants at 0 K, a strain lowered the structure's energy, so it came out mechanically unstable. These values are for it undistorted.", "Through its 12 O, Ba shares faces with 6 Ba, 4 Zn and 1 B, edges with 3 B, and corners with 12 Ba and 3 B. Through its 6 O, Zn shares faces with 8 Ba, and corners with 6 B. Through its 3 O, B shares a face with 1 Ba, edges with 3 Ba, and corners with 3 Ba and 3 Zn.", "The crystal lies 22 meV per atom above another structure of this formula, in space group Pca2_1. That structure has a formation energy of −2.744 eV per atom and 15.2 Å³ per atom, and is listed with 88 atoms in its primitive cell. On its own mesh of k-points, that structure's gap is 4.0 eV in r²SCAN. The Materials Project or the COD lists a sample in that space group.", "The BaB₂O₄ in the mixture lies 8 meV per atom below a measured form, which is in space group R3c (COD 2015570).", "No moments survive from a start with parallel spins.", "The band gap is direct, at Γ."]}, "run_times": {"relaxation_and_ground_state": ["The learned potential PET-MAD, first guess at the structure, which DFT may not use (11 atoms): 15 s on 4 vCPUs (Intel Xeon).", "r²SCAN single point, 2 runs (11 atoms): 9 s (320 k-points) and 10 s (108 k-points, spin-polarised) on 4 vCPUs (AMD EPYC).", "r²SCAN relaxation (11 atoms, 108 k-points, 5 steps): 11 s on 4 vCPUs (AMD EPYC).", "r²SCAN single point with band energies, 2 runs (11 atoms, 108 k-points): 7 s (bands at 3 k-points) and 13 s (bands at 60 k-points) on 4 vCPUs (AMD EPYC).", "Together these used 4.3 vCPU-minutes."]}}